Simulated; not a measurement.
{"formula": "AgGaSeS", "space_group": "Cc", "property": "large polarons", "method": {"name": "r²SCAN, by Fröhlich's model and Feynman's solution of it, from the band masses, the Born charges and the vibrations at Γ", "program": "dft", "known_error": "In our tests on six simple semiconductors and halides, the electrons' coupling lay within 20% of the value that follows from measurements in five (listed by Devreese, arXiv:cond-mat/0004497) and was half of it in CuCl (whose measured phonon we took from memory), and holes, edges of d or f bands and compounds of Pb, Bi or Po weren't tested."}, "notes": ["Spin–orbit coupling is left out. Where an edge is made of the levels of Se, other than s levels, it can change that carrier's mass severalfold, and the other values change with the mass.", "Masses are in electron masses, at the polar phonons' energy from each band edge, and α is the Fröhlich coupling. The model leaves out short-range forces, which can trap a carrier whatever its α.", "The remaining notes are on the crystal's structure and ground state.", "r²SCAN puts Cu's and Ag's filled d levels too high, so such a compound's gap is typically 0.6 to 1.1 eV too narrow, and can close."], "caution": "Some of these results are doubtful; see the notes after them.", "values": {"electron_frohlich_coupling": 0.354, "electron_polaron_binding_meV": 11, "electron_polaron_mass_m_e": 0.15, "hole_frohlich_coupling": 0.704, "hole_polaron_binding_meV": 21, "hole_polaron_mass_m_e": 0.58, "mean_longitudinal_polar_phonon_meV": 30}, "structure": {"cell": {"a": 8.315, "b": 8.338, "c": 6.71, "beta": 127.41}, "sites": [["Ag", "4a", 0, 0.1449, 0], ["Ga", "4a", 0.0147, 0.3787, 0.5024], ["Se", "4a", 0.1504, 0.1361, 0.746], ["S", "4a", 0.1206, 0.3995, 0.2571]], "relaxed_in": "r²SCAN", "starting_structure": "a calculated one from the Materials Project"}, "ground_state": {"method": "r²SCAN", "program": "dft", "energy_above_hull_meV_per_atom": 3, "magnetic_order": "none"}, "notes_on_the_results": {"notes": ["ε∞ is 6.93 and ε₀ is 9.86, and 1/ε∞ − 1/ε₀, as a mean over directions, is 0.0429. The longitudinal polar modes that screen most lie between 18 and 46 meV.", "Electrons, at Γ: the conductivity mass is 0.14, and α uses ⟨√m⟩² = 0.14. Summed over the polar modes, α is 0.35, and with a mean phonon of 30 meV the length √(ħ/2mω) is 29.9 Å. The polaron is bound by 10.7 meV, and its mass is 0.15.", "Holes, at Γ: the conductivity mass is 0.49, and α uses ⟨√m⟩² = 0.56. Summed over the polar modes, α is 0.70, and with a mean phonon of 30 meV the length √(ħ/2mω) is 15.1 Å. The polaron is bound by 21.3 meV, and its mass is 0.58. With the band's anisotropy, the coupling adds to the polaron's mass, to first order, as α = 0.96 would in a round band. By direction and band, the masses run from about 0.16 to 1.3 or more, so one mass stands for them only roughly.", "Each band within 0.12 eV of an edge is calculated out to 0.4 Å⁻¹ from it, and interpolated smoothly between the calculated directions. The conductivity mass is from the carriers' mean squared speed in those bands, by Boltzmann's weights. Their kT is set to two fifths of the phonons' energy, so that a parabolic band's current would be carried at that energy.", "For the coupling and the range of masses, a band is taken as a parabola in each direction, which understates α and the polaron's mass where it flattens further out. Where it doesn't reach the phonons' energy, the parabola is fitted where it comes nearest to that, and is rough. In the coupling, a split-off band counts by its Boltzmann factor at 300 K, or is left out if it's over 0.04 eV away and flat in some direction. A polaron's mass is the conductivity mass times the factor that Feynman's whole solution gives for the ellipsoid that best fits its band.", "With so narrow a calculated gap, ε∞ and a light band's mass can be far off, and the polarons' values with them."]}, "run_times": {"this_property": ["r²SCAN DFPT Γ-point phonons, permittivity and Born charges with their ground state (8 atoms, 120 k-points, 420-point k-mesh for the density and further k-points of its own for the field's response): 7 s on one H100 GPU.", "r²SCAN single point with band energies (8 atoms, 60 k-points, bands at 105 k-points): 28 s on 4 vCPUs (AMD EPYC).", "Together these used 1.9 vCPU-minutes and 7 s of an H100."]}}